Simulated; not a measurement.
{"formula": "CaZnO2", "space_group": "Pnma", "property": "infrared spectrum", "method": {"name": "r²SCAN, from the harmonic vibrations at Γ and the Born charges", "program": "dft", "known_error": "In our tests of r²SCAN on 200 measured infrared and Raman lines of 41 crystals, half of the frequencies were within 1.6% and nine in ten within 7%, soft ones worst, but no intensity was compared with a measurement."}, "notes": ["By symmetry, the optical modes are 8Ag + 4B1g + 8B2g + 4B3g, seen in Raman spectra alone; 7B1u + 3B2u + 7B3u, seen in infrared spectra alone; and 4Au, seen in neither.", "Only a few kinds of bond are examined in naming a mode's motion, so it may also stretch others.", "The lines are at their harmonic, transverse frequencies. Stability away from Γ wasn't calculated. Intensities are areas, averaged over directions and for a mole of the formula as it's written. A relative one has the largest as 100, and is null where symmetry forbids the line. Brackets give the direction of the field that is absorbed. Only the main shares of the kinetic energy are given.", "The remaining notes are on the crystal's structure and ground state.", "The gap in r²SCAN is typically 20 to 30% too narrow, by our tests."], "values": {"infrared_active_lines": 17, "strongest_line_cm-1": 282, "its_intensity_km_per_mol": 474, "total_intensity_km_per_mol": 2498, "highest_polar_longitudinal_frequency_cm-1": 632, "lines": [{"frequency_cm-1": 52, "symmetry": "Ag", "relative_intensity": null, "raman_active": true, "kinetic_energy": "Zn 70%, Ca 20%"}, {"frequency_cm-1": 90, "symmetry": "B1u (∥ c)", "relative_intensity": 12, "raman_active": false, "kinetic_energy": "Zn 75%, Ca 18%"}, {"frequency_cm-1": 96, "symmetry": "B1g", "relative_intensity": null, "raman_active": true, "kinetic_energy": "Zn 50%, Ca 32%, O 18%"}, {"frequency_cm-1": 101, "symmetry": "Au", "relative_intensity": null, "raman_active": false, "kinetic_energy": "Zn 80%"}, {"frequency_cm-1": 107, "symmetry": "B3u (∥ a)", "relative_intensity": 26, "raman_active": false, "kinetic_energy": "Zn 63%, O 21%, Ca 15%"}, {"frequency_cm-1": 107, "symmetry": "B2g", "relative_intensity": null, "raman_active": true, "kinetic_energy": "Zn 83%"}, {"frequency_cm-1": 133, "symmetry": "B3g", "relative_intensity": null, "raman_active": true, "kinetic_energy": "Zn 91%"}, {"frequency_cm-1": 146, "symmetry": "B1u (∥ c)", "relative_intensity": 10, "raman_active": false, "kinetic_energy": "O 81%"}, {"frequency_cm-1": 156, "symmetry": "B2u (∥ b)", "relative_intensity": 0, "raman_active": false, "kinetic_energy": "Ca 45%, Zn 40%"}, {"frequency_cm-1": 157, "symmetry": "B1g", "relative_intensity": null, "raman_active": true, "kinetic_energy": "Ca 45%, Zn 40%"}, {"frequency_cm-1": 157, "symmetry": "Ag", "relative_intensity": null, "raman_active": true, "kinetic_energy": "Zn 56%, Ca 33%"}, {"frequency_cm-1": 172, "symmetry": "Au", "relative_intensity": null, "raman_active": false, "kinetic_energy": "Ca 91%"}, {"frequency_cm-1": 176, "symmetry": "B3g", "relative_intensity": null, "raman_active": true, "kinetic_energy": "Ca 97%"}, {"frequency_cm-1": 183, "symmetry": "Ag", "relative_intensity": null, "raman_active": true, "kinetic_energy": "Ca 48%, O 33%, Zn 19%"}, {"frequency_cm-1": 186, "symmetry": "B2g", "relative_intensity": null, "raman_active": true, "kinetic_energy": "Zn 79%, O 15%"}, {"frequency_cm-1": 208, "symmetry": "B3u (∥ a)", "relative_intensity": 39, "raman_active": false, "kinetic_energy": "O 57%, Ca 39%"}, {"frequency_cm-1": 225, "symmetry": "B3u (∥ a)", "relative_intensity": 0, "raman_active": false, "kinetic_energy": "Ca 38%, Zn 36%, O 26%"}, {"frequency_cm-1": 227, "symmetry": "Au", "relative_intensity": null, "raman_active": false, "kinetic_energy": "O 97%"}, {"frequency_cm-1": 227, "symmetry": "B3g", "relative_intensity": null, "raman_active": true, "kinetic_energy": "O 98%"}, {"frequency_cm-1": 230, "symmetry": "B1u (∥ c)", "relative_intensity": 22, "raman_active": false, "kinetic_energy": "Ca 67%, Zn 17%, O 16%"}, {"frequency_cm-1": 234, "symmetry": "B2g", "relative_intensity": null, "raman_active": true, "kinetic_energy": "Ca 86%"}, {"frequency_cm-1": 263, "symmetry": "B2g", "relative_intensity": null, "raman_active": true, "kinetic_energy": "Ca 68%, O 20%"}, {"frequency_cm-1": 265, "symmetry": "Ag", "relative_intensity": null, "raman_active": true, "kinetic_energy": "O 66%, Ca 23%"}, {"frequency_cm-1": 277, "symmetry": "B3u (∥ a)", "relative_intensity": 13, "raman_active": false, "kinetic_energy": "Ca 49%, Zn 33%, O 19%"}, {"frequency_cm-1": 281, "symmetry": "B1g", "relative_intensity": null, "raman_active": true, "kinetic_energy": "O 76%, Ca 23%"}, {"frequency_cm-1": 282, "symmetry": "B2u (∥ b)", "relative_intensity": 100, "raman_active": false, "kinetic_energy": "O 74%, Ca 25%"}, {"frequency_cm-1": 300, "symmetry": "B3u (∥ a)", "relative_intensity": 62, "raman_active": false, "kinetic_energy": "O 78%, Ca 21%"}, {"frequency_cm-1": 302, "symmetry": "B1u (∥ c)", "relative_intensity": 46, "raman_active": false, "kinetic_energy": "Ca 72%, O 18%"}, {"frequency_cm-1": 307, "symmetry": "Ag", "relative_intensity": null, "raman_active": true, "kinetic_energy": "Ca 44%, O 44%"}, {"frequency_cm-1": 330, "symmetry": "Ag", "relative_intensity": null, "raman_active": true, "kinetic_energy": "O 53%, Ca 30%, Zn 17%"}, {"frequency_cm-1": 348, "symmetry": "B2g", "relative_intensity": null, "raman_active": true, "kinetic_energy": "O 81%"}, {"frequency_cm-1": 362, "symmetry": "B1u (∥ c)", "relative_intensity": 79, "raman_active": false, "kinetic_energy": "O 60%, Zn 34%", "motion": "stretches Zn–O"}, {"frequency_cm-1": 408, "symmetry": "Au", "relative_intensity": null, "raman_active": false, "kinetic_energy": "O 87%", "motion": "stretches Zn–O"}, {"frequency_cm-1": 409, "symmetry": "B2u (∥ b)", "relative_intensity": 75, "raman_active": false, "kinetic_energy": "O 88%", "motion": "stretches Zn–O"}, {"frequency_cm-1": 412, "symmetry": "B2g", "relative_intensity": null, "raman_active": true, "kinetic_energy": "O 86%", "motion": "stretches Zn–O"}, {"frequency_cm-1": 432, "symmetry": "B3g", "relative_intensity": null, "raman_active": true, "kinetic_energy": "O 91%", "motion": "stretches Zn–O"}, {"frequency_cm-1": 432, "symmetry": "Ag", "relative_intensity": null, "raman_active": true, "kinetic_energy": "O 97%", "motion": "stretches Zn–O"}, {"frequency_cm-1": 433, "symmetry": "B1g", "relative_intensity": null, "raman_active": true, "kinetic_energy": "O 91%", "motion": "stretches Zn–O"}, {"frequency_cm-1": 433, "symmetry": "B3u (∥ a)", "relative_intensity": 29, "raman_active": false, "kinetic_energy": "O 95%", "motion": "stretches Zn–O"}, {"frequency_cm-1": 471, "symmetry": "Ag", "relative_intensity": null, "raman_active": true, "kinetic_energy": "O 85%", "motion": "stretches Zn–O"}, {"frequency_cm-1": 499, "symmetry": "B1u (∥ c)", "relative_intensity": 0, "raman_active": false, "kinetic_energy": "O 98%"}, {"frequency_cm-1": 524, "symmetry": "B2g", "relative_intensity": null, "raman_active": true, "kinetic_energy": "O 90%"}, {"frequency_cm-1": 537, "symmetry": "B3u (∥ a)", "relative_intensity": 6, "raman_active": false, "kinetic_energy": "O 81%", "motion": "stretches Zn–O"}, {"frequency_cm-1": 605, "symmetry": "B1u (∥ c)", "relative_intensity": 8, "raman_active": false, "kinetic_energy": "O 97%", "motion": "stretches Zn–O"}, {"frequency_cm-1": 630, "symmetry": "B2g", "relative_intensity": null, "raman_active": true, "kinetic_energy": "O 91%", "motion": "stretches Zn–O"}]}, "structure": {"cell": {"a": 5.58, "b": 3.183, "c": 10.709}, "sites": [["Ca", "4c", 0.1255, 0.25, 0.1417], ["Zn", "4c", 0.3705, 0.25, 0.8887], ["O", "4c", 0.1081, 0.25, 0.7446], ["O", "4c", 0.2471, 0.25, 0.4803]], "relaxed_in": "r²SCAN", "starting_structure": "a calculated one from the Alexandria database"}, "ground_state": {"method": "r²SCAN", "program": "dft", "energy_above_hull_meV_per_atom": 34, "magnetic_order": "none"}, "notes_on_the_results": {"notes": ["The Born charges, as means over directions and each element's atoms, are 2.42 for Ca, 2.08 for Zn and −2.25 for O."]}, "run_times": {"this_property": ["r²SCAN DFPT Γ-point phonons, permittivity and Born charges with their ground state (16 atoms, 80 k-points, further k-points of its own for the field's response): 37 s on 16 vCPUs (AMD EPYC)."]}}